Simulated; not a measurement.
{"material": "amorphous SiO₂", "defect": "F in place of O", "method": "These results are calculated by density functional theory, in the hybrid HSE06 unless a key names another functional. The film is modelled by 6 periodic cells, with no surface, which were chosen from 12 for a low energy, a wide gap and few dangling bonds. First the learned potential PET-MAD-S 1.6 quenched them from the melt at about 80 K/ps, with springs to keep hot anions from pairing. r²SCAN then aged each by keeping whichever of over 100 local disturbances lowered it, and r²SCAN+rVV10 relaxed it to zero stress. Plain r²SCAN then relaxed its atoms once more. Each site is a random O atom of a cell. The film only relaxes about the defect, and isn't melted or annealed with it, so an impurity that was there during growth may be bonded otherwise. Our plane-wave PAW DFT code relaxed each charge at fixed volume and spin, first in r²SCAN (500 eV) from distorted starts and from the neighbouring charges' structures, and then in HSE06 (450 eV) from the best of those, at the k-point (¼, ¼, ¼), with Γ too for the band edges. Spin–orbit coupling and zero-point motion are left out. Charged cells have Kumagai and Oba's correction, and vertical levels that of Gake et al., both in our own code, with the film's dielectric constants from perturbation theory in r²SCAN, at Γ in one to three of its cells.", "known_error": "In our tests, mostly on vacancies, H and main-group guests in oxides and nitrides, a site's thermodynamic level in HSE06 moved by 0.05 eV in VASP at the same structures (root mean square), by 0.2 in a cell four times as large, and by 0.2 with 60% more starts, which moved a mean of six sites by 0.1. Most hardly moved, and a few by 1 eV or more. Those starts moved HSE06's vertical levels by 0.4 eV, and formation energies in both HSE06 and r²SCAN by 0.2, apart from two sites in Si₃N₄. Where we compared them, HSE06's gaps of such cells lay from about 1.5 eV under measured ones (SiO₂ and AlN) to about 1 over (Nb₂O₅), so whether a level near an edge is in a real film's gap isn't settled.", "check_against_measurements": "In HSE06, eleven vertical levels in amorphous oxides were 0.9 eV from measured absorption, photoemission and detrapping energies (root mean square), which misses our bar of 0.6, though an absorption also has the attraction that these leave out. The error in a change was 1.2 eV, against 2.1 for predicting none. HSE06's thermodynamic levels in two silicate glasses failed against redox potentials in melts: under 80% of pairs were in order, and changes were worse than predicting none. A melt compensates each charge and these cells don't, and the errors follow the defect's charge, by about 1 eV for each unit.", "warnings": ["Some of these results are doubtful; see the notes after them."], "definitions": "A level is the Fermi level at which two relaxed charges are equal in energy, whatever barrier lies between them. A vertical level keeps the atoms of its first charge, and has no attraction between electron and hole. Each method's edges are its own highest filled and lowest empty levels of the same cell with nothing added. They can be tail states, and they and the film's own traps can lie on the miscoordinated atoms that a fast quench leaves. U is the level at which a charge gains an electron less that at which it loses one. It is given only at sites where every carrier is on or beside the defect, so its mean needn't be the difference of the mean levels. A carrier counts as spread if under about half of it lies in a sphere of 15 atoms' volume. So small a cell can't hold a shallow, hydrogen-like state. A state with no unpaired electron is spin-restricted. Each method has its own state of each charge, which is the lowest that it found, except that one with a spread carrier has to be 0.7 eV lower to count, and one with a carrier trapped elsewhere 0.5 eV. Charges that weren't tried can be lower, as the film itself can trap further carriers. A bond is any contact within 0.45 Å of the covalent radii's sum that no third atom bridges at over 80°. Formation energies have the Fermi level at the method's own valence edge, and exchange atoms with F₂ molecules and O₂ molecules. They leave out what the glass itself gained, where undoing the defect shows a gain. An atom's spin or share is that in its Voronoi cell.", "charges_tried": ["+1", "0", "−1"], "site": "1 of 6", "place_angstrom": [3.85, 6.69, 9.14], "bonds_of_the_O_that_was_there_in_r2scan": "Si at 1.62, Si at 1.63 Å", "the_host_cells_atoms_by_number_of_bonds_in_r2scan": {"O": {"2": 72}, "Si": {"4": 36}}, "structure_before_relaxing_made_from_the_r2scan_host": {"lattice_angstrom": [[11.376, -0.183, 0.083], [-0.183, 11.779, 0.377], [0.083, 0.377, 11.96]], "positions_angstrom": {"O1": [1.97, 9.82, 11.91], "O2": [2.3, 9.64, 4.19], "O3": [10.48, 2.21, 10.49], "O4": [1.3, 4.61, 3.98], "O5": [5.87, 3.27, 6.01], "O6": [4.55, 8.43, 3.78], "O7": [4.61, 11.02, 4.01], "O8": [11.03, 9.3, 10.87], "O9": [1.16, 7.24, 3.78], "O10": [1.61, 10.75, 9.49], "O11": [3.93, 6.27, 11.7], "O12": [4.97, 10.13, 6.44], "O13": [10.45, 5.49, 7.13], "O14": [9.49, 6.19, 12.12], "O15": [6.29, 6.56, 4.25], "O16": [8.74, 8.62, 4.32], "O17": [0.23, 9.35, 2.57], "O18": [5.28, 1.68, 1.22], "O19": [6.49, 10.69, 10.13], "O20": [9.2, 9.83, 6.56], "O21": [8.81, 4.47, 2.39], "O22": [4.32, 10.02, 8.95], "O23": [0.41, 2.1, 4.07], "O24": [6.4, 5.69, 6.76], "O25": [2.71, 11.08, 7.15], "O26": [5.01, 6.68, 1.91], "O27": [6.47, 3.86, 8.61], "O28": [10.86, 10.85, 0.69], "O29": [0.01, 9.15, 5.22], "O30": [6.12, 5.9, 10.27], "O31": [1.33, 6.48, 8.06], "O32": [1.57, 1.25, 7.79], "O33": [4.58, 4.18, 1.63], "O34": [8.68, 10.7, 11.4], "O35": [2.53, 0.57, 12.23], "O36": [7.26, 2.81, 3.79], "O37": [0.4, 1.68, 1.44], "O38": [8.39, 0.94, 9.36], "O39": [8.34, 3.88, 6.79], "O40": [9.13, 7.06, 2.36], "O41": [0.98, 3.34, 6.29], "O42": [11.14, 4.56, 11.08], "O43": [3.51, 9.99, 1.9], "O44": [5.22, 8.38, 10.73], "O45": [10.27, 3.97, 5.01], "O46": [10.62, 11.44, 3.35], "O47": [2.98, 8.46, 7.41], "O48": [6.85, 8.41, 2.46], "O49": [8.49, 4.7, 10.19], "O50": [8.59, 6.02, 5.35], "O51": [1.84, 8.19, 9.87], "O52": [10.85, 8.11, 7.69], "O53": [10.34, 6.46, 9.56], "O54": [6.0, 0.86, 5.24], "O55": [10.48, 1.89, 7.87], "O56": [2.49, 5.82, 1.98], "O57": [6.36, 3.37, 11.1], "O58": [7.77, 2.43, 1.17], "O59": [2.82, 2.29, 1.79], "O60": [9.56, 1.97, 2.91], "O61": [0.11, 10.85, 7.28], "O62": [9.08, 9.69, 2.03], "O63": [10.58, 11.65, 9.97], "O64": [0.95, 3.55, 8.92], "O65": [7.04, 0.82, 11.59], "O66": [11.23, 5.51, 2.11], "O67": [4.67, 2.54, 3.69], "O68": [4.29, 10.86, 11.42], "O69": [7.08, 10.49, 5.05], "O70": [1.66, 2.88, 11.32], "O71": [7.17, 8.11, 6.27], "Si72": [8.43, 8.43, 2.76], "Si73": [10.99, 1.27, 2.9], "Si74": [2.52, 7.44, 8.6], "Si75": [9.83, 5.47, 10.72], "Si76": [10.29, 10.69, 11.25], "Si77": [1.83, 1.63, 0.7], "Si78": [5.08, 9.95, 10.34], "Si79": [6.75, 4.14, 7.05], "Si80": [5.96, 2.37, 4.67], "Si81": [9.43, 4.84, 6.08], "Si82": [3.73, 9.78, 3.46], "Si83": [5.6, 11.08, 5.29], "Si84": [8.33, 2.94, 2.59], "Si85": [7.11, 6.62, 5.65], "Si86": [11.09, 6.58, 8.14], "Si87": [2.96, 10.51, 0.49], "Si88": [1.41, 11.43, 8.04], "Si89": [4.35, 2.66, 2.11], "Si90": [10.75, 9.39, 6.72], "Si91": [0.4, 3.38, 10.44], "Si92": [3.75, 9.9, 7.46], "Si93": [4.8, 6.82, 10.46], "Si94": [0.4, 3.55, 4.8], "Si95": [1.25, 9.54, 10.5], "Si96": [0.92, 8.83, 3.95], "Si97": [9.98, 1.26, 9.28], "Si98": [6.57, 1.88, 0.26], "Si99": [9.66, 5.68, 1.75], "Si100": [1.19, 5.85, 2.94], "Si101": [0.66, 2.57, 7.66], "Si102": [8.03, 9.31, 5.59], "Si103": [5.67, 7.51, 3.1], "Si104": [7.53, 11.69, 10.82], "Si105": [10.56, 10.31, 2.19], "Si106": [3.94, 5.63, 1.33], "Si107": [6.88, 4.48, 10.05], "F108": [3.85, 6.69, 9.14]}}, "gap_in_hse06_ev": 7.56, "gap_in_r2scan_ev": 6.42, "levels": [{"charges": "+1/0", "above_valence_edge_in_hse06_ev": 4.76, "below_conduction_edge_in_hse06_ev": 2.8, "above_valence_edge_in_r2scan_ev": 3.83, "notes_on_hse06": ["Here the spin changes on the atoms beside the F, and hardly on the F itself."]}, {"charges": "0/−1", "above_valence_edge_in_hse06_ev": 5.12, "below_conduction_edge_in_hse06_ev": 2.45, "above_valence_edge_in_r2scan_ev": 4.33, "notes_on_hse06": ["Here the spin changes on the atoms beside the F, and hardly on the F itself."]}], "vertical_levels": [{"from_charge": "0", "to_charge": "+1", "above_valence_edge_in_hse06_ev": 1.81, "below_conduction_edge_in_hse06_ev": 5.76}, {"from_charge": "0", "to_charge": "−1", "above_valence_edge_in_hse06_ev": 7.43, "below_conduction_edge_in_hse06_ev": 0.13}, {"from_charge": "−1", "to_charge": "0", "above_valence_edge_in_hse06_ev": 2.08, "below_conduction_edge_in_hse06_ev": 5.48}], "u_by_charge_in_hse06_ev": {"0": 0.35}, "states_in_hse06": [{"charge": "+1", "unpaired_electrons": 0, "lowest_of_the_charges_tried_at_fermi_levels": "below 4.76 eV", "formation_energy_in_hse06_ev": -2.51, "formation_energy_in_r2scan_ev": -1.61, "correction_included_in_hse06_ev": 0.43, "bonds_of_the_added_F": "Si at 1.74, Si at 1.79 Å", "unpaired_electrons_tried_in_either_method": [0], "starts": {"HSE06": 1, "r²SCAN": 9}, "largest_force_ev_per_angstrom": 0.028, "relaxed_positions_of_atoms_that_moved_over_0.15_angstrom": {"O47": [3.12, 8.4, 7.48], "Si93": [4.9, 6.85, 10.6]}}, {"charge": "0", "unpaired_electrons": 1, "carriers": "on or beside the defect", "lowest_of_the_charges_tried_at_fermi_levels": "above 4.76 eV and below 5.12 eV", "formation_energy_in_hse06_ev": 2.26, "formation_energy_in_r2scan_ev": 2.23, "bonds_of_the_added_F": "Si at 1.57 Å", "atoms_with_most_spin": [{"atom": "Si93", "spin": 0.64, "from_the_added_atom_angstrom": 2.9, "bonds": "O at 1.63, O at 1.64, O at 1.66 Å"}], "unpaired_electrons_tried_in_either_method": [1], "starts": {"HSE06": 1, "r²SCAN": 16}, "largest_force_ev_per_angstrom": 0.028, "relaxed_positions_of_atoms_that_moved_over_0.15_angstrom": {"O3": [10.68, 2.25, 10.51], "O6": [4.51, 8.55, 3.67], "O7": [4.4, 11.08, 4.22], "O11": [4.08, 6.4, 11.71], "O12": [5.08, 10.14, 6.6], "O13": [10.22, 5.51, 7.25], "O14": [9.48, 5.97, 12.12], "O15": [6.24, 6.73, 4.33], "O16": [8.62, 8.57, 4.23], "O19": [6.53, 10.89, 10.11], "O20": [9.17, 10.12, 6.24], "O22": [4.36, 9.98, 9.09], "O25": [2.72, 10.83, 7.14], "O26": [4.94, 6.55, 2.08], "O29": [-0.05, 8.99, 5.27], "O30": [6.36, 5.94, 10.48], "O31": [0.94, 6.96, 7.82], "O32": [1.65, 1.12, 7.65], "O33": [4.49, 4.11, 1.52], "O35": [2.47, 0.64, 12.04], "O38": [8.54, 1.02, 9.44], "O40": [9.12, 7.1, 2.19], "O42": [11.27, 4.69, 10.77], "O43": [3.39, 10.25, 1.97], "O44": [5.54, 8.53, 10.96], "O47": [3.24, 8.28, 7.54], "O48": [6.79, 8.36, 2.33], "O49": [8.58, 4.58, 10.1], "O51": [1.94, 8.08, 9.91], "O52": [10.19, 8.21, 7.6], "O53": [10.15, 6.64, 9.6], "O58": [7.7, 2.57, 1.25], "O59": [2.84, 2.14, 1.85], "O64": [1.21, 3.4, 8.89], "O65": [7.23, 0.84, 11.69], "O68": [4.38, 10.94, 11.52], "O69": [6.93, 10.46, 4.89], "O70": [1.74, 3.08, 11.42], "Si74": [2.33, 7.36, 8.51], "Si78": [5.2, 10.05, 10.45], "Si82": [3.62, 9.87, 3.5], "Si86": [10.71, 6.78, 8.1], "Si88": [1.43, 11.29, 7.98], "Si90": [10.58, 9.43, 6.63], "Si91": [0.57, 3.45, 10.38], "Si92": [3.87, 9.79, 7.59], "Si93": [5.1, 6.98, 10.58], "Si97": [10.13, 1.28, 9.34], "Si101": [0.81, 2.48, 7.63], "Si102": [7.97, 9.38, 5.46], "F108": [3.07, 6.0, 8.77]}}, {"charge": "−1", "unpaired_electrons": 0, "carriers": "on or beside the defect", "lowest_of_the_charges_tried_at_fermi_levels": "above 5.12 eV", "formation_energy_in_hse06_ev": 7.37, "formation_energy_in_r2scan_ev": 6.56, "correction_included_in_hse06_ev": 0.4, "bonds_of_the_added_F": "Si at 1.65 Å", "shortest_new_or_shortened_unbridged_contacts_between_the_films_cations": ["Si74–Si93 at 2.43 Å"], "unpaired_electrons_tried_in_either_method": [0, 2], "starts": {"HSE06": 1, "r²SCAN": 20}, "largest_force_ev_per_angstrom": 0.029, "relaxed_positions_of_atoms_that_moved_over_0.15_angstrom": {"O6": [4.61, 8.5, 3.6], "O22": [4.37, 10.27, 9.01], "O25": [2.69, 10.91, 7.11], "O30": [5.86, 5.92, 10.21], "O31": [1.25, 6.57, 8.24], "O35": [2.49, 0.66, 12.08], "O42": [11.01, 4.58, 10.92], "O43": [3.38, 10.22, 1.97], "O47": [3.26, 8.36, 7.6], "O48": [6.93, 8.34, 2.34], "O49": [8.31, 4.84, 10.2], "O51": [1.99, 8.12, 9.91], "O53": [10.18, 6.59, 9.6], "O70": [1.58, 3.02, 11.39], "Si74": [2.79, 7.14, 8.66], "Si93": [4.51, 6.91, 10.36], "Si107": [6.71, 4.56, 10.02], "F108": [3.46, 5.88, 7.83]}}], "notes_on_the_results": {"warnings": ["HSE06 often shares a hole between two O in silica, as at five of our six sites of Al there, where spin resonance finds it on one."]}}